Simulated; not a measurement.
{"series": "Core levels after adsorption of ammonia and the primary amines, RNH2, on bare Ge(100), with buckled dimers (p(2×2))", "what_changes": "the group R", "about": "These values are gathered from the members' own records, and the series may have further members that aren't given here. A pair of members is compared in the methods that have both. The methods disagree on it if two put it in opposite orders, each by more than any stated margin, and it's otherwise too close to tell if one is within that margin. Signs are counted likewise. A percentage is null where the mean size is within the margin. Agreement between methods doesn't show that they're right.", "quantities": [{"quantity": "N 1s binding energy from the clean face's vacuum level, in eV", "methods_and_checks": ["Plane-wave PAW DFT in VASP 6.6.1, as the difference of total energies with and without a core hole, corrected on a surface for the hole's periodic images. Each functional takes the same structure, which r²SCAN+rVV10 in our DFT code relaxed, mostly from a learned potential's proposal. Each element's binding energies are tied to one measured line, so the functionals' agreement on their size shows little, and it's their changes between members that test them. The runs have a frozen core, and on our test molecules r²SCAN's 2p shifts of Al, Si, P and S were on average 6 to 7% larger than all-electron PySCF's, by up to 0.6 eV, and some metals' were off by as large a share or more. A small shift whose initial- and final-state parts nearly cancel can be off by a larger one. A member with unlike atoms of an element gives the sort that its note names. Unless the quantity names an element, that atom can be of another element from one member to the next, as the one that binds comes first. Outside metals each face has its own zero, its vacuum level, so a change of binding energy between faces includes that of their potentials, and spectra wouldn't show it as it stands. Members can differ in their site and coverage, and their own records have the known errors."], "members": [{"member": "NH3", "note": "1s of N in NH3, bonded to 3 H, and to Ge of the surface", "r²SCAN": 406.17, "HSE06": 406.16, "PBEsol": 406.0}, {"member": "aniline", "note": "1s of N in aniline, bonded to 2 H and C, and to Ge of the surface", "r²SCAN": 405.89, "HSE06": 405.89, "PBEsol": 405.77}], "agreement": {"margin": 0.1, "all methods": {"on_each_member's_sign": {"agree": 2, "disagree": 0}, "on_each_pair's_order": {"agree": 1, "disagree": 0}}, "HSE06 against r²SCAN": {"on_each_member's_sign": {"agree": 2, "disagree": 0}, "on_each_pair's_order": {"agree": 1, "disagree": 0}, "mean_difference": -0.005, "mean_absolute_difference_as_percent_of_the_mean_size": 0.0, "mean_absolute_difference_in_changes_between_members_as_percent_of_their_mean_size": 3.6}, "PBEsol against r²SCAN": {"on_each_member's_sign": {"agree": 2, "disagree": 0}, "on_each_pair's_order": {"agree": 1, "disagree": 0}, "mean_difference": -0.145, "mean_absolute_difference_as_percent_of_the_mean_size": 0.0, "mean_absolute_difference_in_changes_between_members_as_percent_of_their_mean_size": 17.9}}}, {"quantity": "shift of the named atom's line from the free molecule's, in eV", "methods_and_checks": ["Plane-wave PAW DFT in VASP 6.6.1, as the difference of total energies with and without a core hole, corrected on a surface for the hole's periodic images. Each functional takes the same structure, which r²SCAN+rVV10 in our DFT code relaxed, mostly from a learned potential's proposal. Each element's binding energies are tied to one measured line, so the functionals' agreement on their size shows little, and it's their changes between members that test them. The runs have a frozen core, and on our test molecules r²SCAN's 2p shifts of Al, Si, P and S were on average 6 to 7% larger than all-electron PySCF's, by up to 0.6 eV, and some metals' were off by as large a share or more. A small shift whose initial- and final-state parts nearly cancel can be off by a larger one. A member with unlike atoms of an element gives the sort that its note names. Unless the quantity names an element, that atom can be of another element from one member to the next, as the one that binds comes first. Outside metals each face has its own zero, its vacuum level, so a change of binding energy between faces includes that of their potentials, and spectra wouldn't show it as it stands. Members can differ in their site and coverage, and their own records have the known errors."], "members": [{"member": "NH3", "note": "1s of N in NH3, bonded to 3 H, and to Ge of the surface; counted from free NH3's N bonded to 3 H", "r²SCAN": 0.65, "HSE06": 0.64, "PBEsol": 0.48}, {"member": "aniline", "note": "1s of N in aniline, bonded to 2 H and C, and to Ge of the surface; counted from free aniline's N bonded to 2 H and C", "r²SCAN": 0.61, "HSE06": 0.61, "PBEsol": 0.46}], "agreement": {"margin": 0.1, "all methods": {"on_each_member's_sign": {"agree": 2, "disagree": 0}, "on_each_pair's_order": {"agree": 0, "disagree": 0, "too_close_to_tell": 1}}, "HSE06 against r²SCAN": {"on_each_member's_sign": {"agree": 2, "disagree": 0}, "on_each_pair's_order": {"agree": 0, "disagree": 0, "too_close_to_tell": 1}, "mean_difference": -0.005, "mean_absolute_difference_as_percent_of_the_mean_size": 0.8, "mean_absolute_difference_in_changes_between_members_as_percent_of_their_mean_size": null}, "PBEsol against r²SCAN": {"on_each_member's_sign": {"agree": 2, "disagree": 0}, "on_each_pair's_order": {"agree": 0, "disagree": 0, "too_close_to_tell": 1}, "mean_difference": -0.16, "mean_absolute_difference_as_percent_of_the_mean_size": 25.4, "mean_absolute_difference_in_changes_between_members_as_percent_of_their_mean_size": null}}}, {"quantity": "shift from the substrate's own line, of a surface atom that the species has changed, in eV", "methods_and_checks": ["Plane-wave PAW DFT in VASP 6.6.1, as the difference of total energies with and without a core hole, corrected on a surface for the hole's periodic images. Each functional takes the same structure, which r²SCAN+rVV10 in our DFT code relaxed, mostly from a learned potential's proposal. Each element's binding energies are tied to one measured line, so the functionals' agreement on their size shows little, and it's their changes between members that test them. The runs have a frozen core, and on our test molecules r²SCAN's 2p shifts of Al, Si, P and S were on average 6 to 7% larger than all-electron PySCF's, by up to 0.6 eV, and some metals' were off by as large a share or more. A small shift whose initial- and final-state parts nearly cancel can be off by a larger one. A member with unlike atoms of an element gives the sort that its note names. Unless the quantity names an element, that atom can be of another element from one member to the next, as the one that binds comes first. Outside metals each face has its own zero, its vacuum level, so a change of binding energy between faces includes that of their potentials, and spectra wouldn't show it as it stands. Members can differ in their site and coverage, and their own records have the known errors."], "members": [{"member": "NH3", "note": "3d5/2 of surface Ge bonded to 3 Ge, and to N of the species", "r²SCAN": 0.45, "HSE06": 0.49, "PBEsol": 0.42}, {"member": "aniline", "note": "3d5/2 of surface Ge bonded to 3 Ge, and to N of the species", "r²SCAN": 0.41, "HSE06": 0.45, "PBEsol": 0.36}], "agreement": {"margin": 0.1, "all methods": {"on_each_member's_sign": {"agree": 2, "disagree": 0}, "on_each_pair's_order": {"agree": 0, "disagree": 0, "too_close_to_tell": 1}}, "HSE06 against r²SCAN": {"on_each_member's_sign": {"agree": 2, "disagree": 0}, "on_each_pair's_order": {"agree": 0, "disagree": 0, "too_close_to_tell": 1}, "mean_difference": 0.04, "mean_absolute_difference_as_percent_of_the_mean_size": 9.3, "mean_absolute_difference_in_changes_between_members_as_percent_of_their_mean_size": null}, "PBEsol against r²SCAN": {"on_each_member's_sign": {"agree": 2, "disagree": 0}, "on_each_pair's_order": {"agree": 0, "disagree": 0, "too_close_to_tell": 1}, "mean_difference": -0.04, "mean_absolute_difference_as_percent_of_the_mean_size": 9.3, "mean_absolute_difference_in_changes_between_members_as_percent_of_their_mean_size": null}}}]}